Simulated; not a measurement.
{"material": "amorphous B₀.₆Al₀.₄O₁.₅ on GaN", "family": "amorphous insulators on GaN and silicon carbide", "design": {"channel": "GaN", "host": "B", "guest": "Al", "share": 0.4, "nitrogen": 0}, "what": "one cell of amorphous B₀.₆Al₀.₄O₁.₅", "formula": "Al20B30O75", "method": "Quenched from the melt with the learned potential PET-MAD, which also gave the vibrations, and relaxed with its cell in r²SCAN (our DFT code). The gap with vibrations is from one snapshot, so its difference from the gap at rest is noisy. A gap is at Γ. It passes over one filled level for every 20 anions, and up to as many empty ones that are spread over fewer than ten atoms. The optical permittivity is from r²SCAN in VASP.", "check_against_measurements": {"summary": "Barriers for holes were compared with 18 photoemission values from three groups, mostly of simple oxides on GaN. A change of insulator within one group's values was 0.63 eV off, against 1.03 eV for predicting no change, but among the metal oxides alone it was hardly better than predicting no change. Barriers for electrons failed the same check (1.6 eV off, no better than no change), and oxynitrides, the interface's own dipole and the other properties are unchecked.", "properties": {"barrier for holes": {"bar": "missed, with an error in a change of 0.63 eV, where 0.5 was allowed and predicting no change gives 1.03", "least_change_taken_as_resolved": "0.65 eV"}}, "failed": {"barrier for electrons": "an error in a change of 1.63 eV, against a bar of 0.50 and 1.60 for predicting no change"}}, "known_limit": "Against 12 measured cases on GaN and SiC, ten of this method's conduction edges were within about 0.8 eV, as often high as low. MgO's was about 3 eV too low, and that of an oxide of Al and Ti 1.5 eV too high. So a change in the barrier for electrons between insulators was no better than predicting none.", "caveats": ["By our own rule, a cell is partly crystallised if its cations' strongest Bragg peak is over half a perfect crystal's. Glassy ones have 0.15 to 0.4 of it, and some lie between.", "The hybrid's gaps of these glasses can miss those of real films by about 2 eV either way. Silica's is 9.9 eV against a measured 8.9 (Afanas'ev and Stesmans, 2000), and MgO's barriers on GaN are 2.3 eV for holes and 0.1 for electrons, against a measured 1.2 and 2.8 (Supardan and colleagues, 2019)."], "quench_ps": 13.8, "partly_crystallised": false, "density_g_cm3": 2.204, "optical_permittivity_zz": 2.25, "gap_ev": {"r2scan": 5.573, "hse06": 6.701, "dielectric_dependent_pbe0": 9.454, "dielectric_dependent_pbe0_with_vibrations": 9.19}, "cations": {"Al": {"anions_around": 4.35, "median_bond_angstrom": 1.805}, "B": {"anions_around": 3.1, "median_bond_angstrom": 1.374}}, "largest_force_left_ev_angstrom": 0.042, "structure_from_learned_potential": {"lattice_angstrom": [[11.673, 0.0, 0.0], [0.0, 11.673, 0.0], [0.0, 0.0, 11.673]], "sites_fractional": [["Al", 0.9545, 0.1112, 0.6493], ["O", 0.2287, 0.1945, 0.5134], ["O", 0.825, 0.7641, 0.3372], ["O", 0.7546, 0.4051, 0.6188], ["B", 0.6909, 0.1722, 0.1049], ["Al", 0.8612, 0.9007, 0.8133], ["O", 0.3289, 0.2855, 0.7055], ["B", 0.7958, 0.8748, 0.299], ["B", 0.8704, 0.2641, 0.0503], ["B", 0.9066, 0.0436, 0.4178], ["B", 0.4241, 0.516, 0.1067], ["O", 0.9143, 0.2467, 0.1588], ["O", 0.6362, 0.0942, 0.7218], ["O", 0.1297, 0.3907, 0.5291], ["O", 0.369, 0.7324, 0.7772], ["Al", 0.6124, 0.9545, 0.2115], ["B", 0.427, 0.7548, 0.3562], ["O", 0.2179, 0.1121, 0.8237], ["Al", 0.0738, 0.9932, 0.1198], ["B", 0.628, 0.3881, 0.8721], ["O", 0.1518, 0.3329, 0.1322], ["B", 0.8319, 0.3328, 0.6606], ["O", 0.934, 0.3134, 0.9674], ["O", 0.3105, 0.766, 0.3677], ["O", 0.9163, 0.0067, 0.0939], ["O", 0.1073, 0.8721, 0.2152], ["O", 0.3085, 0.4613, 0.1428], ["B", 0.3998, 0.9389, 0.5489], ["O", 0.3634, 0.2883, 0.9219], ["O", 0.6159, 0.3499, 0.4769], ["B", 0.1266, 0.4531, 0.8784], ["O", 0.4103, 0.2547, 0.1777], ["O", 0.8707, 0.6678, 0.9433], ["B", 0.0391, 0.7768, 0.1785], ["O", 0.1703, 0.4742, 0.9876], ["O", 0.6685, 0.7677, 0.5597], ["O", 0.4461, 0.7654, 0.9598], ["O", 0.1389, 0.9623, 0.993], ["O", 0.6839, 0.9131, 0.3455], ["Al", 0.1302, 0.9382, 0.8473], ["B", 0.3021, 0.1153, 0.4787], ["O", 0.4969, 0.0681, 0.2415], ["O", 0.5837, 0.2967, 0.9068], ["B", 0.1248, 0.1276, 0.7603], ["Al", 0.5812, 0.8376, 0.9465], ["B", 0.8566, 0.8983, 0.0874], ["B", 0.5149, 0.1968, 0.2186], ["Al", 0.4769, 0.2969, 0.0269], ["Al", 0.4519, 0.77, 0.123], ["B", 0.2222, 0.7342, 0.0476], ["O", 0.8361, 0.038, 0.7317], ["O", 0.5767, 0.199, 0.1027], ["O", 0.2552, 0.7013, 0.9413], ["O", 0.368, 0.1343, 0.382], ["O", 0.459, 0.0805, 0.8212], ["O", 0.8855, 0.2475, 0.5894], ["Al", 0.6046, 0.6385, 0.4989], ["O", 0.4443, 0.5029, 0.8019], ["O", 0.292, 0.786, 0.1252], ["B", 0.6908, 0.7591, 0.6822], ["Al", 0.352, 0.3664, 0.2678], ["O", 0.4956, 0.9467, 0.4847], ["O", 0.0114, 0.4523, 0.8496], ["O", 0.4441, 0.6215, 0.1378], ["O", 0.2337, 0.8823, 0.7594], ["Al", 0.3447, 0.4, 0.8102], ["Al", 0.8819, 0.0953, 0.2188], ["O", 0.6062, 0.9416, 0.8465], ["Al", 0.6369, 0.9061, 0.4901], ["B", 0.3258, 0.8264, 0.7192], ["O", 0.77, 0.8816, 0.1737], ["O", 0.3917, 0.8526, 0.6268], ["O", 0.7838, 0.8103, 0.7271], ["O", 0.8645, 0.3278, 0.7746], ["B", 0.2074, 0.4214, 0.0848], ["O", 0.4674, 0.4122, 0.3486], ["B", 0.5527, 0.3388, 0.3777], ["O", 0.5852, 0.5219, 0.5981], ["B", 0.7273, 0.0419, 0.6711], ["Al", 0.0612, 0.2563, 0.2175], ["O", 0.5547, 0.889, 0.0865], ["B", 0.9035, 0.6827, 0.3108], ["B", 0.7807, 0.7373, 0.9573], ["O", 0.7138, 0.5379, 0.4524], ["O", 0.8753, 0.1499, 0.3702], ["B", 0.3586, 0.7302, 0.8915], ["O", 0.6723, 0.4774, 0.8306], ["Al", 0.2005, 0.2943, 0.6198], ["Al", 0.3519, 0.1783, 0.8144], ["O", 0.7245, 0.9996, 0.5654], ["Al", 0.2544, 0.852, 0.2612], ["O", 0.8868, 0.9648, 0.3274], ["Al", 0.9934, 0.7474, 0.9674], ["O", 0.0448, 0.3028, 0.3649], ["O", 0.7246, 0.0914, 0.1815], ["O", 0.5787, 0.2466, 0.3073], ["O", 0.2309, 0.3738, 0.3488], ["B", 0.1425, 0.3577, 0.4184], ["O", 0.3059, 0.9888, 0.2565], ["O", 0.4786, 0.8154, 0.2657], ["B", 0.8083, 0.5009, 0.3896], ["O", 0.1075, 0.7128, 0.0704], ["O", 0.6707, 0.719, 0.965], ["O", 0.8284, 0.3887, 0.3875], ["O", 0.3117, 0.0161, 0.5412], ["B", 0.3878, 0.0571, 0.2962], ["O", 0.4946, 0.4412, 0.0585], ["O", 0.0599, 0.1073, 0.2166], ["O", 0.959, 0.0357, 0.5185], ["Al", 0.909, 0.281, 0.4373], ["O", 0.7619, 0.2274, 0.0302], ["O", 0.8816, 0.5708, 0.3342], ["Al", 0.5682, 0.5567, 0.7469], ["O", 0.003, 0.8434, 0.8497], ["O", 0.0865, 0.2156, 0.6936], ["O", 0.4927, 0.6884, 0.424], ["O", 0.0475, 0.0382, 0.7569], ["B", 0.5645, 0.0395, 0.7993], ["O", 0.9475, 0.812, 0.0998], ["B", 0.6632, 0.4383, 0.5401], ["B", 0.9333, 0.3668, 0.8615], ["O", 0.6147, 0.6974, 0.7415], ["O", 0.8113, 0.8699, 0.9653], ["O", 0.2006, 0.4366, 0.7926], ["O", 0.0081, 0.6995, 0.2607]]}, "structure_after_r2scan": {"lattice_angstrom": [[11.883, -0.18, -0.262], [-0.18, 11.739, -0.181], [-0.262, -0.181, 11.159]], "sites_fractional": [["Al", 0.957, 0.1211, 0.6635], ["O", 0.2266, 0.1961, 0.5119], ["O", 0.7947, 0.7634, 0.3383], ["O", 0.7659, 0.4224, 0.6273], ["B", 0.7072, 0.2006, 0.116], ["Al", 0.8649, 0.9022, 0.8161], ["O", 0.3536, 0.2827, 0.6991], ["B", 0.7811, 0.8803, 0.2993], ["B", 0.8769, 0.3086, 0.072], ["B", 0.9026, 0.0428, 0.4251], ["B", 0.4229, 0.5028, 0.1179], ["O", 0.9373, 0.26, 0.1634], ["O", 0.652, 0.1066, 0.7519], ["O", 0.1709, 0.4022, 0.525], ["O", 0.3445, 0.713, 0.7382], ["Al", 0.5754, 0.9236, 0.2108], ["B", 0.4244, 0.7431, 0.3408], ["O", 0.2361, 0.1135, 0.8134], ["Al", 0.0802, 0.9984, 0.1252], ["B", 0.6355, 0.4022, 0.8813], ["O", 0.1543, 0.3125, 0.0994], ["B", 0.8348, 0.3442, 0.6715], ["O", 0.9314, 0.3763, 0.995], ["O", 0.3117, 0.7555, 0.3489], ["O", 0.9248, 0.0003, 0.0995], ["O", 0.1071, 0.8732, 0.2213], ["O", 0.3164, 0.4357, 0.1479], ["B", 0.3906, 0.9432, 0.5392], ["O", 0.3758, 0.2922, 0.925], ["O", 0.6169, 0.3484, 0.4972], ["B", 0.1456, 0.44, 0.8589], ["O", 0.4192, 0.2384, 0.1713], ["O", 0.8615, 0.6668, 0.9375], ["B", 0.0132, 0.8009, 0.2181], ["O", 0.2044, 0.4576, 0.9682], ["O", 0.6501, 0.7733, 0.5597], ["O", 0.4413, 0.7361, 0.9282], ["O", 0.1464, 0.9713, 0.9979], ["O", 0.6706, 0.9177, 0.3428], ["Al", 0.1296, 0.934, 0.8479], ["B", 0.295, 0.1196, 0.469], ["O", 0.4946, 0.059, 0.2376], ["O", 0.5898, 0.3099, 0.9085], ["B", 0.1369, 0.1287, 0.7602], ["Al", 0.573, 0.8157, 0.9157], ["B", 0.8527, 0.8978, 0.0908], ["B", 0.5228, 0.1866, 0.2194], ["Al", 0.4911, 0.2972, 0.0334], ["Al", 0.4391, 0.7554, 0.0942], ["B", 0.2147, 0.7113, 0.0171], ["O", 0.8426, 0.0433, 0.7479], ["O", 0.5896, 0.2014, 0.1086], ["O", 0.2529, 0.6679, 0.9128], ["O", 0.357, 0.1403, 0.3668], ["O", 0.4715, 0.0854, 0.834], ["O", 0.8848, 0.2585, 0.5991], ["Al", 0.6022, 0.6369, 0.4902], ["O", 0.4446, 0.5147, 0.8094], ["O", 0.2852, 0.7783, 0.0964], ["B", 0.679, 0.7702, 0.6858], ["Al", 0.3507, 0.3327, 0.2707], ["O", 0.4872, 0.9505, 0.479], ["O", 0.0324, 0.4464, 0.8356], ["O", 0.4235, 0.6139, 0.1324], ["O", 0.2285, 0.8735, 0.7601], ["Al", 0.3588, 0.3981, 0.8106], ["Al", 0.8993, 0.1112, 0.2132], ["O", 0.5986, 0.9329, 0.8305], ["Al", 0.6264, 0.9143, 0.4927], ["B", 0.3101, 0.8194, 0.7034], ["O", 0.7634, 0.8868, 0.1698], ["O", 0.3773, 0.858, 0.6164], ["O", 0.7795, 0.8113, 0.7266], ["O", 0.862, 0.3406, 0.793], ["B", 0.2211, 0.3994, 0.0709], ["O", 0.4533, 0.3849, 0.3731], ["B", 0.5474, 0.3249, 0.3972], ["O", 0.5943, 0.5335, 0.6058], ["B", 0.731, 0.0503, 0.6908], ["Al", 0.0871, 0.2641, 0.2252], ["O", 0.5381, 0.874, 0.0634], ["B", 0.8817, 0.6937, 0.3296], ["B", 0.7761, 0.7352, 0.9573], ["O", 0.7069, 0.5352, 0.4481], ["O", 0.8827, 0.1489, 0.3737], ["B", 0.3489, 0.6987, 0.8578], ["O", 0.6724, 0.4956, 0.8429], ["Al", 0.2137, 0.302, 0.629], ["Al", 0.3683, 0.179, 0.812], ["O", 0.7137, 0.005, 0.5806], ["Al", 0.2547, 0.8415, 0.2403], ["O", 0.8782, 0.9573, 0.339], ["Al", 0.9864, 0.7432, 0.9699], ["O", 0.0379, 0.3119, 0.3801], ["O", 0.754, 0.1173, 0.1741], ["O", 0.5782, 0.2359, 0.3229], ["O", 0.2123, 0.3282, 0.3207], ["B", 0.1473, 0.3488, 0.4203], ["O", 0.307, 0.9787, 0.2441], ["O", 0.4747, 0.8091, 0.2503], ["B", 0.8015, 0.5013, 0.3875], ["O", 0.1057, 0.6925, 0.0381], ["O", 0.6694, 0.7167, 0.9728], ["O", 0.8229, 0.3906, 0.3833], ["O", 0.3058, 0.0186, 0.5261], ["B", 0.3845, 0.0549, 0.2851], ["O", 0.5071, 0.4379, 0.0867], ["O", 0.0668, 0.1138, 0.2257], ["O", 0.9524, 0.0372, 0.5332], ["Al", 0.9031, 0.2863, 0.439], ["O", 0.7637, 0.2871, 0.0595], ["O", 0.8729, 0.5786, 0.3405], ["Al", 0.5673, 0.5699, 0.7579], ["O", 0.0002, 0.8443, 0.8525], ["O", 0.0941, 0.2166, 0.6945], ["O", 0.4901, 0.674, 0.4048], ["O", 0.0547, 0.0433, 0.766], ["B", 0.5709, 0.0416, 0.8081], ["O", 0.9409, 0.8041, 0.1154], ["B", 0.6688, 0.4454, 0.55], ["B", 0.9395, 0.3898, 0.8753], ["O", 0.6002, 0.7182, 0.7545], ["O", 0.8131, 0.8662, 0.9645], ["O", 0.213, 0.4146, 0.7667], ["O", 0.9902, 0.7338, 0.3079]]}, "run_times": ["r²SCAN and HSE06 on the channel's crystal in our DFT code (4 atoms): 11 s on 16 vCPUs (Intel Xeon).", "melt, quench and vibrations of the glass with PET-MAD, 6 runs (125 atoms): 2,730 to 4,845 s each on 4 vCPUs (AMD EPYC).", "r²SCAN relaxation of the glass in our DFT code, 6 runs (125 atoms): 120 to 436 s each on 16 vCPUs (AMD EPYC, Intel Xeon).", "levels of the glass in our DFT code, once with HSE06 and twice with dielectric-dependent PBE0, 6 runs (125 atoms): 251 to 324 s each on 16 vCPUs (AMD EPYC, Intel Xeon).", "melt and quench of the insulator on the channel with PET-MAD, 10 runs (312 atoms): 1,306 to 6,150 s each on 16 vCPUs (AMD EPYC, Intel Xeon).", "r²SCAN relaxation of the stack in our DFT code, 10 runs (402 atoms): 336 to 803 s each on 16 vCPUs (AMD EPYC, Intel Xeon)."]}